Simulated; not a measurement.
{"property": "how strain changes a hop's barrier", "host": "wurtzite BeO", "formula": "BeO", "defect": "an interstitial H", "symbol": "H_i", "method": "Plane-wave PAW DFT, in a supercell of 224 sites with one k-point away from Γ, Gaussian smearing of 0.01 eV and no symmetry, at 0 K and without vibrations, dispersion or spin–orbit coupling. The starts are the lowest form and the highest saddle of the lowest path for long-range travel that a search with elastic bands had found in r²SCAN, without strain and with an older build. r²SCAN relaxed the atoms to 0.005 eV/Å without strain, and to 0.01 at each strain of the series. The saddle, to twice those forces, came from a minimum-mode search that tested its curvature and order once but not its ends, and was mostly followed by relaxations across that mode and our own Newton steps along it. HSE06 and PBEsol each moved the atoms again, without strain. Each method has its own lattice and elastic constants, and its cutoff's middle is 570 eV in r²SCAN, 510 eV in HSE06 and 510 eV in PBEsol. Each relaxed cell was searched for lower electronic states. A strained one starts from the unstrained structure and magnetic order, so another form may come lower under strain. Dipoles come from the stress less the perfect supercell's, averaged over the defect's own symmetry. Charged formation energies have Kumagai and Oba's correction, with r²SCAN's static permittivity and its slope in the strain. Their dipoles take the band edge's own slope, in place of the program's estimated offset. A barrier is a plain difference of energies.", "known_error": "This kind missed its check against measurements. The main methods missed five measured migration volumes, all small, by 93% of their mean size on average. Only one was in a host with a gap, germanium, where r²SCAN has the right sign but over twice the size. No saddle's anisotropy was checked. A migration volume can depend on the supercell's size, mostly in oxides and Ge. In r²SCAN a larger supercell changed 13 of 77 migration volumes by over 10% and 0.5 Å³, with a median of 19% among those. Ten of them were among the 32 in oxides, and two among the five in Ge.", "definitions": "Strain and stress are positive in tension. The conventional cell's a lies along x and its b in the plane of x and y, and tensors are listed as xx, yy, zz, yz, xz and xy. The elastic dipole is minus the formation energy's slope in the strain, with the atoms' chemical potentials fixed. The relaxation volume is that energy's slope in the pressure, where 1 Å³ is 6.24 meV/GPa. It's the crystal's change of volume at a fixed number of sites. An atom's listed neighbours are only its nearest, and may leave out bonds that are over about a tenth longer. A charged defect's values depend on where its electrons go, and have the Fermi level tied to the valence band's top unless they name the conduction band. Where a strain splits either edge, dipoles and slopes take its mean. The barrier is the saddle's energy over the lowest form's, which needn't lie beside it, and leaves out the defect's formation. The migration dipole is the saddle's less the mean over the lowest form's orientations, and a positive migration volume means that pressure raises the barrier. Under biaxial strain the crystal is a film on the named plane with a free face, and under uniaxial stress a bar along the named direction with free sides, both by linear elasticity. Slopes are for the printed orientation under each equivalent plane or direction. The series takes at each sign the one that lowers the energy most, as if the defect could turn, and does so for the form and the saddle separately, so it gives the easiest copy of this hop, which needn't be enough for long-range travel. The barrier's slopes hold only while a strain splits the lowest form's orientations by less than kT.", "notes": ["Another path's top lay within 0.15 eV of this saddle, and could come lower under strain.", "This charge needn't be the stable one at a given Fermi level.", "Without strain, one such path runs only within one plane, or any equivalent one, and the search found none as low that spreads further."], "host_crystal": {"space_group": "P6_3mc", "a_b_c_Å": {"r²SCAN": [2.691, 2.691, 4.371], "HSE06": [2.684, 2.684, 4.357], "PBEsol": [2.692, 2.692, 4.371]}, "volume_per_atom_Å3": {"r²SCAN": 6.85, "HSE06": 6.8, "PBEsol": 6.86}, "bulk_modulus_GPa": {"r²SCAN": 225, "HSE06": 228, "PBEsol": 217}, "elastic_constants_in_r²SCAN_GPa": {"C11": 462, "C12": 125, "C13": 87, "C33": 501, "C44": 149, "C66": 168}, "band_gap_eV": {"r²SCAN": 8.56, "HSE06": 9.65, "PBEsol": 7.52}, "gap_under_pressure_meV_per_GPa": {"r²SCAN": 49.3, "HSE06": 50.0, "PBEsol": 48.1}}, "lowest_form": {"charge": 1, "net_spin_μB": 0, "structure_in_r²SCAN": {"point_group_within_0.1_Å": "3m", "in_words": "One H lies between the sites, with 1 O at 0.96 Å. One Be lies between the sites, with 4 O at 1.59 to 1.72 Å and 1 H at 1.78 Å. A site of Be, which in the perfect crystal has 4 neighbours at a mean 1.65 Å, is empty, with 3 O at 1.67 Å and 1 O at 1.84 Å from its middle.", "nearest_atoms_Å": ["Be 0.00 0.00 -0.89", "H 0.00 0.00 0.89", "O 0.00 0.00 1.85", "O -1.35 0.78 -0.59", "O 1.35 0.78 -0.59", "O 0.00 -1.56 -0.59", "O 0.00 0.00 -2.61"]}, "Bader_charges_and_volumes_in_r²SCAN": "H +0.57 e and 1.5 Å³; Be +1.75 e and 1.3 Å³; the perfect host's Be +1.76 e and 1.4 Å³; the perfect host's O -1.76 e and 12.3 Å³", "elastic_dipole_eV": {"r²SCAN": [3.3, 3.3, 13.0, 0.0, 0.0, 0.0], "HSE06": [3.3, 3.3, 12.9, 0.0, 0.0, 0.0], "PBEsol": [3.1, 3.1, 12.7, 0.0, 0.0, 0.0]}, "relaxation_volume_Å3": {"r²SCAN": 4.6, "HSE06": 4.6, "PBEsol": 4.7}, "relaxation_volume_with_the_Fermi_level_at_the_conduction_band_Å3": {"r²SCAN": 12.5, "HSE06": 12.6, "PBEsol": 12.4}}, "saddle": {"charge": 1, "net_spin_μB": 0, "structure_in_r²SCAN": {"point_group_within_0.1_Å": "m", "in_words": "One H lies between the sites, with 2 O at 1.24 Å and 1 Be at 1.52 Å.", "nearest_atoms_Å": ["H 0.00 0.00 0.00", "O 1.20 -0.23 0.15", "O -1.20 -0.23 0.15", "Be 0.00 -1.26 0.86"]}, "Bader_charges_and_volumes_in_r²SCAN": "H +0.59 e and 1.0 Å³", "elastic_dipole_eV": {"r²SCAN": [-2.0, 4.7, 10.1, -0.6, 0.0, 0.0], "HSE06": [-1.9, 4.7, 9.9, -0.6, 0.0, 0.0], "PBEsol": [-1.9, 4.2, 10.2, -0.5, 0.0, 0.0]}, "relaxation_volume_Å3": {"r²SCAN": 3.1, "HSE06": 3.0, "PBEsol": 3.1}, "relaxation_volume_with_the_Fermi_level_at_the_conduction_band_Å3": {"r²SCAN": 11.0, "HSE06": 11.0, "PBEsol": 10.8}}, "hop": {"largest_moves_between_its_ends": "H by (-0.8, 0.0, 0.0) Å", "barrier_eV": {"r²SCAN": 0.7, "HSE06": 0.74, "PBEsol": 0.56}, "migration_dipole_eV": {"r²SCAN": [-5.2, 1.4, -2.9, -0.6, 0.0, 0.0], "HSE06": [-5.3, 1.4, -3.0, -0.6, 0.0, 0.0], "PBEsol": [-5.1, 1.1, -2.5, -0.5, 0.0, 0.0]}, "migration_volume_Å3": {"r²SCAN": -1.6, "HSE06": -1.6, "PBEsol": -1.6}, "slopes_of_the_barrier": {"meV_per_%_of_biaxial_strain": {"(0 0 1)": {"r²SCAN": 28, "HSE06": 28, "PBEsol": 30}}, "meV_per_%_of_strain_under_uniaxial_stress": {"[1 0 0]": {"r²SCAN": 52, "HSE06": 52, "PBEsol": 50}, "[1 1 0], [0 1 0]": {"r²SCAN": -10, "HSE06": -10, "PBEsol": -8}}}, "classical_rates_with_an_assumed_prefactor_of_1e13_per_s": {"at_400_°C": {"log10_of_hops_per_s": {"r²SCAN": 7.7, "HSE06": 7.4, "PBEsol": 8.8}, "factor_at_1_GPa_of_pressure": {"r²SCAN": 1.2, "HSE06": 1.2, "PBEsol": 1.2}, "range_of_the_methods_in_decades": 1.3}}}, "agreement_of_the_methods": "Each of the defect's volumes and slopes has 3 methods. Of the 8 that aren't close to zero, they agree on every sign, and their range is a median 3% of the largest size.", "series_in_r²SCAN": {"hydrostatic_pressure": {"volume_change_%": [-1.5, 0.0, 1.5], "pressure_GPa": [3.47, 0.0, -3.27], "lowest_form": {"mean_distance_from_H_to_its_1_nearest_O_Å": [0.955, 0.956, 0.957]}, "saddle": {"mean_distance_from_H_to_its_2_nearest_O_Å": [1.233, 1.235, 1.236]}, "barrier_eV": [0.67, 0.704, 0.737]}, "biaxial_strain_on_(0 0 1)": {"strain_%": [-2.0, -1.0, 0.0, 1.0, 2.0], "stress_GPa": [-12.19, -5.82, 0.0, 5.32, 10.16], "volume_change_per_unit_strain": 1.65, "lowest_form": {"mean_distance_from_H_to_its_1_nearest_O_Å": [0.956, 0.956, 0.956, 0.956, 0.956]}, "saddle": {"mean_distance_from_H_to_its_2_nearest_O_Å": [1.226, 1.231, 1.235, 1.238, 1.24]}, "barrier_eV": [0.636, 0.673, 0.704, 0.729, 0.747]}, "uniaxial_stress_along_[1 0 0]_unless_another_is_named": {"strain_%": [-1.0, 0.0, 1.0], "stress_GPa": [-4.33, 0.0, 4.08], "volume_change_per_unit_strain": 0.62, "lowest_form": {"mean_distance_from_H_to_its_1_nearest_O_Å": [0.956, 0.956, 0.956]}, "saddle": {"direction": ["[1 0 0]", null, "[1 1 0]"], "mean_distance_from_H_to_its_2_nearest_O_Å": [1.23, 1.235, 1.234]}, "barrier_eV": [0.651, 0.704, 0.694]}}, "run_times": ["r²SCAN relaxation and search for lower states of the perfect supercell, in the DFT code (224 atoms): 176 s on 8 vCPUs (AMD EPYC).", "r²SCAN relaxation and search for lower states, in the DFT code (225 atoms): 141 s on 8 vCPUs (AMD EPYC).", "r²SCAN relaxations and searches for lower states under strain of the perfect supercell, in the DFT code, 4 runs (224 atoms): 253 to 613 s each on 8 vCPUs (AMD EPYC).", "r²SCAN relaxations and searches for lower states under strain, in the DFT code (225 atoms): 936 s on 8 vCPUs (AMD EPYC).", "r²SCAN saddle search and search for lower states, in the DFT code (225 atoms): 649 s on 8 vCPUs (AMD EPYC).", "r²SCAN saddle searches and searches for lower states under strain, in the DFT code (225 atoms): 1,052 s on 8 vCPUs (AMD EPYC).", "HSE06 relaxation and search for lower states of the perfect supercell, in the DFT code (224 atoms): 24 s on one H200.", "HSE06 relaxation and search for lower states, in the DFT code (225 atoms): 23 s on one H200.", "HSE06 saddle search and search for lower states, in the DFT code (225 atoms): 25 s on one H200.", "PBEsol relaxation and search for lower states of the perfect supercell, in the DFT code (224 atoms): 72 s on 8 vCPUs (AMD EPYC).", "PBEsol relaxation and search for lower states, in the DFT code (225 atoms): 97 s on 8 vCPUs (AMD EPYC).", "PBEsol saddle search and search for lower states, in the DFT code (225 atoms): 75 s on 8 vCPUs (AMD EPYC)."]}